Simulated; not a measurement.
{"formula": "NaMn2Mo2O10H3", "space_group": "C2/m", "property": "refractive index and optical absorption", "method": {"name": "r²SCAN+U by independent particles, moved to HSE06's gap, without excitons, local fields, phonons or spin–orbit coupling", "program": "dft", "known_error": "We have no test on magnets, and in our tests on 54 other crystals with direct gaps over 1.2 eV, it missed the refractive index measured below the gap by 3% on average."}, "notes": ["In a magnet one shift for all transitions is crude, and those within an ion's own shell, which colour many such crystals, are missing.", "The onsets share the error of HSE06's gap. In our tests on 44 magnetic insulators of 3d metals, HSE06 missed the measured gap, mostly an edge of absorption, by 0.7 eV on average, and was usually too wide.", "The remaining notes are on the crystal's structure and ground state.", "In our tests on oxides of divalent Mn or Ni, the gap in r²SCAN with a U was mostly too narrow, by up to 1.8 eV.", "r²SCAN+U can choose the wrong magnetic order, or give one to a crystal that really has none."], "values": {"refractive_index_at_long_wavelengths": 1.95, "electronic_permittivity": 3.81, "refractive_index_at_589_nm": 2.02, "refractive_index_at_589_nm_by_polarisation": {"along b": 1.97, "at 10° from c": 1.99, "at 36° from a": 2.09}, "birefringence_at_long_wavelengths": 0.108, "birefringence_at_589_nm": 0.124, "abbe_number": 19, "onset_of_direct_absorption_at_1_per_μm_eV": 3.51, "onset_above_band_gap_eV": 0.02, "onset_of_direct_absorption_at_10_per_μm_eV": 3.77, "direct_absorption_at_589_nm_per_μm": 0, "efficiency_of_an_ideal_solar_cell_0.5_μm_thick_by_direct_absorption_percent": 1.2}, "structure": {"cell": {"a": 9.473, "b": 6.529, "c": 7.679, "beta": 115.97}, "sites": [["Na", "2a", 0, 0, 0], ["Mn", "4f", 0.25, 0.25, 0.5], ["Mo", "4i", 0.4149, 0, 0.2057], ["O", "4i", 0.142, 0, 0.5825], ["O", "4i", 0.2573, 0, 0.9774], ["O", "4i", 0.3306, 0, 0.3778], ["O", "8j", 0.0337, 0.2804, 0.2353], ["H", "2c", 0, 0, 0.5], ["H", "4i", 0.1737, 0, 0.7223]], "relaxed_in": "r²SCAN+U (U = 1.7 eV on Mn and 2.7 eV on Mo)", "starting_structure": "a calculated one from the Materials Project"}, "ground_state": {"method": "r²SCAN+U", "program": "dft", "energy_above_hull_meV_per_atom": 0, "magnetic_order": "antiferromagnetic"}, "notes_on_the_results": {"notes": ["Every transition is moved up by 0.94 eV, which makes the least direct gap 3.49 eV, as in HSE06. That is also its band gap.", "The transition across r²SCAN+U's least direct gap is forbidden or nearly so: its Kane energy 2|p|²/m is under 0.01 eV. The first transition at that point whose mean Kane energy is 1 eV or more lies 2.76 eV higher.", "Some polarisation reaches 1 per μm at 3.49 eV, and at 3.58 eV all of them do, a spread of 0.09 eV. The first polarisation lies at 3° from a and the last along b, 90° apart.", "Up to 10 eV, the mean ε₂, smoothed by 0.1 eV, has peaks of 2.9 at 4.1 eV, 5.4 at 6.3 eV, 3.8 at 8.1 eV and 4.6 at 9.4 eV."]}, "run_times": {"this_property": ["HSE06 single point with band energies (36 atoms, 24 k-points, bands at 4 k-points, spin-polarised): 86 s on 16 vCPUs (AMD EPYC).", "r²SCAN+U single point with independent-particle optics (36 atoms, 96 k-points, 48-point k-mesh for the optics, 267 bands, k·p interpolation between the k-points, spin-polarised): 2.6 min on 16 vCPUs (Intel Xeon).", "r²SCAN+U single point with independent-particle optics (36 atoms, 96 k-points, 1 k-point for the optics, 94 empty bands, spin-polarised): 80 s on 16 vCPUs (Intel Xeon).", "Together these used 86 vCPU-minutes."]}}